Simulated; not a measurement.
{"material": "amorphous Ti₀.₆Ta₀.₄O₂.₂ on GaN", "family": "amorphous insulators on GaN and silicon carbide", "design": {"channel": "GaN", "host": "Ti", "guest": "Ta", "share": 0.4, "nitrogen": 0}, "what": "one periodic stack of amorphous Ti₀.₆Ta₀.₄O₂.₂ and GaN(0001), with two interfaces", "formula": "Ga120Ta14Ti21H18N120O86", "method": "Quenched from the melt with the learned potential PET-MAD, and partly relaxed in r²SCAN with the channel's inner planes held. The barriers use this stack's line-up, HSE06 edges for the channel, and dielectric-dependent PBE0 edges for the vibrating glass. The channel is two mirrored halves, whose backs are capped with hydrogen and face each other across a gap.", "check_against_measurements": {"summary": "Barriers for holes were compared with 18 photoemission values from three groups, mostly of simple oxides on GaN. A change of insulator within one group's values was 0.63 eV off, against 1.03 eV for predicting no change, but among the metal oxides alone it was hardly better than predicting no change. Barriers for electrons failed the same check (1.6 eV off, no better than no change), and oxynitrides, the interface's own dipole and the other properties are unchecked.", "properties": {"barrier for holes": {"bar": "missed, with an error in a change of 0.63 eV, where 0.5 was allowed and predicting no change gives 1.03", "least_change_taken_as_resolved": "0.65 eV"}}, "failed": {"barrier for electrons": "an error in a change of 1.63 eV, against a bar of 0.50 and 1.60 for predicting no change"}}, "known_limit": "Against 12 measured cases on GaN and SiC, ten of this method's conduction edges were within about 0.8 eV, as often high as low. MgO's was about 3 eV too low, and that of an oxide of Al and Ti 1.5 eV too high. So a change in the barrier for electrons between insulators was no better than predicting none.", "caveats": ["By our own rule, a cell is partly crystallised if its cations' strongest Bragg peak is over half a perfect crystal's. Glassy ones have 0.15 to 0.4 of it, and some lie between.", "The hybrid's gaps of these glasses can miss those of real films by about 2 eV either way. Silica's is 9.9 eV against a measured 8.9 (Afanas'ev and Stesmans, 2000), and MgO's barriers on GaN are 2.3 eV for holes and 0.1 for electrons, against a measured 1.2 and 2.8 (Supardan and colleagues, 2019)."], "against_photoemission": "This very pair wasn't compared. In the check's TiO₂ on GaN, the insulator's conduction edge over the channel's valence edge is 0.53 eV above one group's measured value, and the barrier for holes is 0.34 eV above one group's measured value. This design may miss by another amount.", "quench_ps": 13.8, "partly_crystallised": false, "strongest_bragg_peak_of_the_cations": 0.282, "barriers_ev": {"electrons": 1.129, "holes": 0.696}, "r2scan_gap_at_one_k_point_ev": 2.328, "largest_force_left_ev_angstrom": 0.076, "structure_from_learned_potential": {"lattice_angstrom": [[9.567, 5.524, 0.0], [-9.567, 5.524, 0.0], [0.0, 0.0, 46.389]], "sites_fractional": [["Ga", 0.9963, 0.4981, 0.6041], ["Ga", 0.1689, 0.832, 0.6037], ["Ga", 0.0021, 0.9956, 0.6048], ["Ga", 0.1687, 0.3353, 0.6085], ["Ga", 0.3353, 0.664, 0.6034], ["Ga", 0.3363, 0.1632, 0.6051], ["Ga", 0.4986, 0.4974, 0.6042], ["Ga", 0.6717, 0.8331, 0.604], ["Ga", 0.5012, 0.9966, 0.6016], ["Ga", 0.666, 0.3258, 0.6053], ["Ga", 0.8335, 0.6664, 0.6039], ["Ga", 0.8408, 0.1654, 0.6047], ["N", 0.1674, 0.6637, 0.591], ["N", 0.3338, 0.9971, 0.5896], ["N", 0.1691, 0.1682, 0.593], ["N", 0.3309, 0.4953, 0.5906], ["N", 0.5038, 0.8299, 0.59], ["N", 0.5015, 0.3303, 0.5916], ["N", 0.6664, 0.6644, 0.591], ["N", 0.8373, 0.9978, 0.5905], ["N", 0.6723, 0.1632, 0.5906], ["N", 0.8274, 0.4958, 0.5906], ["N", 0.0015, 0.8304, 0.5897], ["N", 0.0047, 0.3359, 0.5915], ["Ga", 0.1666, 0.6662, 0.5489], ["Ga", 0.3328, 0.9996, 0.5482], ["Ga", 0.1671, 0.1677, 0.55], ["Ga", 0.332, 0.4984, 0.549], ["Ga", 0.5006, 0.8324, 0.5483], ["Ga", 0.5003, 0.3327, 0.5492], ["Ga", 0.6666, 0.6663, 0.5488], ["Ga", 0.834, 0.9998, 0.5487], ["Ga", 0.6683, 0.1669, 0.5487], ["Ga", 0.8321, 0.4993, 0.5488], ["Ga", 0.0001, 0.8331, 0.5484], ["Ga", 0.0016, 0.334, 0.5494], ["N", 0.0, 0.5, 0.5351], ["N", 0.1667, 0.8333, 0.5351], ["N", 0.0, 0.0, 0.5351], ["N", 0.1667, 0.3333, 0.5351], ["N", 0.3333, 0.6667, 0.5351], ["N", 0.3333, 0.1667, 0.5351], ["N", 0.5, 0.5, 0.5351], ["N", 0.6667, 0.8333, 0.5351], ["N", 0.5, 0.0, 0.5351], ["N", 0.6667, 0.3333, 0.5351], ["N", 0.8333, 0.6667, 0.5351], ["N", 0.8333, 0.1667, 0.5351], ["Ga", 0.0, 0.5, 0.4929], ["Ga", 0.1667, 0.8333, 0.4929], ["Ga", 0.0, 0.0, 0.4929], ["Ga", 0.1667, 0.3333, 0.4929], ["Ga", 0.3333, 0.6667, 0.4929], ["Ga", 0.3333, 0.1667, 0.4929], ["Ga", 0.5, 0.5, 0.4929], ["Ga", 0.6667, 0.8333, 0.4929], ["Ga", 0.5, 0.0, 0.4929], ["Ga", 0.6667, 0.3333, 0.4929], ["Ga", 0.8333, 0.6667, 0.4929], ["Ga", 0.8333, 0.1667, 0.4929], ["N", 0.1667, 0.6667, 0.4791], ["N", 0.3333, 1.0, 0.4791], ["N", 0.1667, 0.1667, 0.4791], ["N", 0.3333, 0.5, 0.4791], ["N", 0.5, 0.8333, 0.4791], ["N", 0.5, 0.3333, 0.4791], ["N", 0.6667, 0.6667, 0.4791], ["N", 0.8333, 1.0, 0.4791], ["N", 0.6667, 0.1667, 0.4791], ["N", 0.8333, 0.5, 0.4791], ["N", 0.0, 0.8333, 0.4791], ["N", 1.0, 0.3333, 0.4791], ["Ga", 0.1667, 0.6667, 0.4369], ["Ga", 0.3333, 1.0, 0.4369], ["Ga", 0.1667, 0.1667, 0.4369], ["Ga", 0.3333, 0.5, 0.4369], ["Ga", 0.5, 0.8333, 0.4369], ["Ga", 0.5, 0.3333, 0.4369], ["Ga", 0.6667, 0.6667, 0.4369], ["Ga", 0.8333, 1.0, 0.4369], ["Ga", 0.6667, 0.1667, 0.4369], ["Ga", 0.8333, 0.5, 0.4369], ["Ga", 0.0, 0.8333, 0.4369], ["Ga", 1.0, 0.3333, 0.4369], ["N", 0.0, 0.5, 0.4231], ["N", 0.1667, 0.8333, 0.4231], ["N", 0.0, 0.0, 0.4231], ["N", 0.1667, 0.3333, 0.4231], ["N", 0.3333, 0.6667, 0.4231], ["N", 0.3333, 0.1667, 0.4231], ["N", 0.5, 0.5, 0.4231], ["N", 0.6667, 0.8333, 0.4231], ["N", 0.5, 0.0, 0.4231], ["N", 0.6667, 0.3333, 0.4231], ["N", 0.8333, 0.6667, 0.4231], ["N", 0.8333, 0.1667, 0.4231], ["Ga", 0.0, 0.5, 0.3809], ["Ga", 0.1667, 0.8333, 0.3809], ["Ga", 0.0, 0.0, 0.3809], ["Ga", 0.1667, 0.3333, 0.3809], ["Ga", 0.3333, 0.6667, 0.3809], ["Ga", 0.3333, 0.1667, 0.3809], ["Ga", 0.5, 0.5, 0.3809], ["Ga", 0.6667, 0.8333, 0.3809], ["Ga", 0.5, 0.0, 0.3809], ["Ga", 0.6667, 0.3333, 0.3809], ["Ga", 0.8333, 0.6667, 0.3809], ["Ga", 0.8333, 0.1667, 0.3809], ["N", 0.1667, 0.6667, 0.3671], ["N", 0.3333, 1.0, 0.3671], ["N", 0.1667, 0.1667, 0.3671], ["N", 0.3333, 0.5, 0.3671], ["N", 0.5, 0.8333, 0.3671], ["N", 0.5, 0.3333, 0.3671], ["N", 0.6667, 0.6667, 0.3671], ["N", 0.8333, 1.0, 0.3671], ["N", 0.6667, 0.1667, 0.3671], ["N", 0.8333, 0.5, 0.3671], ["N", 0.0, 0.8333, 0.3671], ["N", 1.0, 0.3333, 0.3671], ["H", 0.3333, 1.0, 0.3451], ["H", 0.1667, 0.1667, 0.3451], ["H", 0.3333, 0.5, 0.3451], ["H", 0.5, 0.8333, 0.3451], ["H", 0.6667, 0.6667, 0.3451], ["H", 0.6667, 0.1667, 0.3451], ["H", 0.8333, 0.5, 0.3451], ["H", 0.0, 0.8333, 0.3451], ["H", 1.0, 0.3333, 0.3451], ["Ga", 0.9976, 0.5012, 0.001], ["Ga", 0.1668, 0.8389, 0.9996], ["Ga", 0.9918, 0.998, 0.9981], ["Ga", 0.168, 0.3422, 0.9992], ["Ga", 0.3366, 0.6724, 0.9995], ["Ga", 0.3313, 0.1677, 0.0001], ["Ga", 0.4986, 0.5063, 0.0014], ["Ga", 0.6662, 0.8431, 0.0006], ["Ga", 0.4976, 0.0043, 0.0019], ["Ga", 0.6641, 0.3381, 0.001], ["Ga", 0.8327, 0.669, 0.0026], ["Ga", 0.8358, 0.1728, 0.0021], ["N", 0.1669, 0.6706, 0.0123], ["N", 0.3309, 0.0041, 0.0149], ["N", 0.1621, 0.1681, 0.011], ["N", 0.3332, 0.5059, 0.0148], ["N", 0.4986, 0.8379, 0.0149], ["N", 0.4963, 0.3358, 0.0141], ["N", 0.6666, 0.674, 0.0135], ["N", 0.8339, 0.0044, 0.015], ["N", 0.6665, 0.1722, 0.0136], ["N", 0.8308, 0.5016, 0.0153], ["N", 1.0, 0.8376, 0.0137], ["N", 0.0028, 0.3391, 0.0147], ["Ga", 0.1674, 0.6676, 0.0553], ["Ga", 0.3329, 0.0004, 0.0564], ["Ga", 0.1656, 0.1667, 0.0549], ["Ga", 0.3331, 0.5009, 0.0562], ["Ga", 0.4998, 0.8333, 0.0563], ["Ga", 0.4994, 0.3333, 0.0561], ["Ga", 0.6665, 0.6678, 0.0561], ["Ga", 0.8339, 0.0002, 0.0563], ["Ga", 0.6667, 0.1673, 0.0561], ["Ga", 0.8332, 0.4998, 0.0567], ["Ga", 0.0007, 0.8348, 0.0559], ["Ga", 0.0011, 0.3343, 0.0563], ["N", 0.0, 0.5, 0.0698], ["N", 0.1667, 0.8333, 0.0698], ["N", 0.0, 0.0, 0.0698], ["N", 0.1667, 0.3333, 0.0698], ["N", 0.3333, 0.6667, 0.0698], ["N", 0.3333, 0.1667, 0.0698], ["N", 0.5, 0.5, 0.0698], ["N", 0.6667, 0.8333, 0.0698], ["N", 0.5, 0.0, 0.0698], ["N", 0.6667, 0.3333, 0.0698], ["N", 0.8333, 0.6667, 0.0698], ["N", 0.8333, 0.1667, 0.0698], ["Ga", 0.0, 0.5, 0.112], ["Ga", 0.1667, 0.8333, 0.112], ["Ga", 0.0, 0.0, 0.112], ["Ga", 0.1667, 0.3333, 0.112], ["Ga", 0.3333, 0.6667, 0.112], ["Ga", 0.3333, 0.1667, 0.112], ["Ga", 0.5, 0.5, 0.112], ["Ga", 0.6667, 0.8333, 0.112], ["Ga", 0.5, 0.0, 0.112], ["Ga", 0.6667, 0.3333, 0.112], ["Ga", 0.8333, 0.6667, 0.112], ["Ga", 0.8333, 0.1667, 0.112], ["N", 0.1667, 0.6667, 0.1258], ["N", 0.3333, 1.0, 0.1258], ["N", 0.1667, 0.1667, 0.1258], ["N", 0.3333, 0.5, 0.1258], ["N", 0.5, 0.8333, 0.1258], ["N", 0.5, 0.3333, 0.1258], ["N", 0.6667, 0.6667, 0.1258], ["N", 0.8333, 1.0, 0.1258], ["N", 0.6667, 0.1667, 0.1258], ["N", 0.8333, 0.5, 0.1258], ["N", 0.0, 0.8333, 0.1258], ["N", 1.0, 0.3333, 0.1258], ["Ga", 0.1667, 0.6667, 0.168], ["Ga", 0.3333, 1.0, 0.168], ["Ga", 0.1667, 0.1667, 0.168], ["Ga", 0.3333, 0.5, 0.168], ["Ga", 0.5, 0.8333, 0.168], ["Ga", 0.5, 0.3333, 0.168], ["Ga", 0.6667, 0.6667, 0.168], ["Ga", 0.8333, 1.0, 0.168], ["Ga", 0.6667, 0.1667, 0.168], ["Ga", 0.8333, 0.5, 0.168], ["Ga", 0.0, 0.8333, 0.168], ["Ga", 1.0, 0.3333, 0.168], ["N", 0.0, 0.5, 0.1818], ["N", 0.1667, 0.8333, 0.1818], ["N", 0.0, 0.0, 0.1818], ["N", 0.1667, 0.3333, 0.1818], ["N", 0.3333, 0.6667, 0.1818], ["N", 0.3333, 0.1667, 0.1818], ["N", 0.5, 0.5, 0.1818], ["N", 0.6667, 0.8333, 0.1818], ["N", 0.5, 0.0, 0.1818], ["N", 0.6667, 0.3333, 0.1818], ["N", 0.8333, 0.6667, 0.1818], ["N", 0.8333, 0.1667, 0.1818], ["Ga", 0.0, 0.5, 0.2239], ["Ga", 0.1667, 0.8333, 0.2239], ["Ga", 0.0, 0.0, 0.2239], ["Ga", 0.1667, 0.3333, 0.2239], ["Ga", 0.3333, 0.6667, 0.2239], ["Ga", 0.3333, 0.1667, 0.2239], ["Ga", 0.5, 0.5, 0.2239], ["Ga", 0.6667, 0.8333, 0.2239], ["Ga", 0.5, 0.0, 0.2239], ["Ga", 0.6667, 0.3333, 0.2239], ["Ga", 0.8333, 0.6667, 0.2239], ["Ga", 0.8333, 0.1667, 0.2239], ["N", 0.1667, 0.6667, 0.2377], ["N", 0.3333, 1.0, 0.2377], ["N", 0.1667, 0.1667, 0.2377], ["N", 0.3333, 0.5, 0.2377], ["N", 0.5, 0.8333, 0.2377], ["N", 0.5, 0.3333, 0.2377], ["N", 0.6667, 0.6667, 0.2377], ["N", 0.8333, 1.0, 0.2377], ["N", 0.6667, 0.1667, 0.2377], ["N", 0.8333, 0.5, 0.2377], ["N", 0.0, 0.8333, 0.2377], ["N", 1.0, 0.3333, 0.2377], ["H", 0.3333, 1.0, 0.2597], ["H", 0.1667, 0.1667, 0.2597], ["H", 0.3333, 0.5, 0.2597], ["H", 0.5, 0.8333, 0.2597], ["H", 0.6667, 0.6667, 0.2597], ["H", 0.6667, 0.1667, 0.2597], ["H", 0.8333, 0.5, 0.2597], ["H", 0.0, 0.8333, 0.2597], ["H", 1.0, 0.3333, 0.2597], ["Ti", 0.8345, 0.844, 0.6707], ["O", 0.3628, 0.6693, 0.6429], ["O", 0.6585, 0.3695, 0.9606], ["O", 0.1491, 0.8181, 0.6436], ["Ti", 0.47, 0.6761, 0.7652], ["O", 0.2579, 0.2651, 0.8673], ["O", 0.7932, 0.8801, 0.9103], ["O", 0.8637, 0.1788, 0.9633], ["O", 0.4706, 0.9931, 0.9627], ["O", 0.0575, 0.877, 0.7552], ["O", 0.8582, 0.4786, 0.9056], ["Ta", 0.0037, 0.1987, 0.6757], ["O", 0.9923, 0.1662, 0.9107], ["O", 0.9519, 0.889, 0.8103], ["Ti", 0.1824, 0.5885, 0.8734], ["O", 0.8304, 0.2534, 0.7994], ["Ta", 0.6259, 0.5279, 0.7191], ["O", 0.4876, 0.9689, 0.6408], ["Ti", 0.9919, 0.6739, 0.6598], ["O", 0.3552, 0.173, 0.9589], ["O", 0.2203, 0.5415, 0.6936], ["O", 0.0066, 0.9731, 0.6438], ["O", 0.3765, 0.6905, 0.9598], ["Ta", 0.4262, 0.1987, 0.7628], ["O", 0.5077, 0.2323, 0.7986], ["Ta", 0.505, 0.8724, 0.9364], ["O", 0.584, 0.6262, 0.7476], ["O", 0.6829, 0.8445, 0.645], ["O", 0.1035, 0.2955, 0.7138], ["O", 0.224, 0.5411, 0.9087], ["Ti", 0.1292, 0.5944, 0.7782], ["O", 0.1546, 0.1485, 0.6821], ["Ta", 0.1029, 0.8685, 0.875], ["O", 0.0539, 0.6927, 0.7941], ["O", 0.6692, 0.0253, 0.9185], ["Ti", 0.7583, 0.3413, 0.6768], ["O", 0.1938, 0.3938, 0.9609], ["O", 0.9568, 0.5122, 0.6424], ["O", 0.9194, 0.7105, 0.8613], ["Ti", 0.4233, 0.7815, 0.8193], ["O", 0.4713, 0.4932, 0.6428], ["O", 0.179, 0.355, 0.6498], ["O", 0.0095, 0.9971, 0.8648], ["Ti", 0.3898, 0.075, 0.8238], ["O", 0.0496, 0.4281, 0.751], ["O", 0.4678, 0.9644, 0.8246], ["Ti", 0.8305, 0.1215, 0.7778], ["O", 0.3762, 0.8968, 0.9153], ["O", 0.5039, 0.8322, 0.745], ["O", 0.8217, 0.6143, 0.7379], ["Ti", 0.4755, 0.0851, 0.6694], ["O", 0.4348, 0.1942, 0.8539], ["Ta", 0.8355, 0.0471, 0.9357], ["O", 0.1779, 0.8767, 0.9606], ["O", 0.3418, 0.1238, 0.6437], ["Ti", 0.3205, 0.5127, 0.9367], ["O", 0.014, 0.8364, 0.6903], ["Ti", 0.0942, 0.8756, 0.7951], ["O", 0.8409, 0.6579, 0.9626], ["Ta", 0.8349, 0.5132, 0.8674], ["O", 0.0132, 0.5374, 0.8507], ["O", 0.0192, 0.1828, 0.7742], ["O", 0.277, 0.2353, 0.7535], ["O", 0.4519, 0.0618, 0.7454], ["Ti", 0.8639, 0.7899, 0.9328], ["O", 0.6482, 0.4579, 0.8596], ["Ti", 0.8287, 0.4992, 0.9437], ["O", 0.9842, 0.5894, 0.6954], ["O", 0.7356, 0.0962, 0.7442], ["O", 0.4849, 0.4968, 0.9618], ["O", 0.2246, 0.012, 0.9029], ["Ti", 0.5147, 0.8211, 0.6622], ["O", 0.6667, 0.8899, 0.9622], ["Ta", 0.0705, 0.191, 0.8737], ["O", 0.3172, 0.0112, 0.6902], ["O", 0.7096, 0.8204, 0.8547], ["O", 0.56, 0.3605, 0.7423], ["O", 0.9228, 0.324, 0.689], ["O", 0.6221, 0.1921, 0.6959], ["O", 0.0866, 0.373, 0.8646], ["O", 0.6498, 0.2721, 0.644], ["Ta", 0.63, 0.7012, 0.8875], ["O", 0.5157, 0.9409, 0.6907], ["Ta", 0.9474, 0.3431, 0.8328], ["O", 0.7667, 0.975, 0.8021], ["Ta", 0.4604, 0.3487, 0.8766], ["O", 0.8778, 0.0151, 0.6884], ["O", 0.9567, 0.4848, 0.9621], ["Ti", 0.5615, 0.9993, 0.7292], ["O", 0.7087, 0.4617, 0.6894], ["O", 0.5331, 0.297, 0.9084], ["O", 0.5341, 0.7252, 0.802], ["O", 0.846, 0.692, 0.6441], ["Ta", 0.1634, 0.3193, 0.7517], ["Ta", 0.0001, 0.7378, 0.7272], ["O", 0.49, 0.6928, 0.6878], ["O", 0.8987, 0.1734, 0.6421], ["Ti", 0.4762, 0.3445, 0.942], ["Ti", 0.8554, 0.9466, 0.8322], ["O", 0.2728, 0.0361, 0.7894], ["O", 0.3118, 0.7211, 0.7873], ["O", 0.3058, 0.5007, 0.7625], ["O", 0.1209, 0.6687, 0.7389], ["O", 0.7889, 0.3312, 0.8504], ["O", 0.5076, 0.7267, 0.9115], ["O", 0.9343, 0.152, 0.8415], ["O", 0.4407, 0.447, 0.7002], ["O", 0.7319, 0.7141, 0.6954], ["O", 0.3731, 0.3877, 0.9159], ["O", 0.4871, 0.5399, 0.8706], ["Ti", 0.3056, 0.9919, 0.9362], ["Ti", 0.1781, 0.016, 0.6677], ["O", 0.0882, 0.4602, 0.8059], ["O", 0.9948, 0.7965, 0.9132], ["O", 0.3316, 0.6714, 0.8499], ["O", 0.1669, 0.7431, 0.882], ["Ti", 0.0646, 0.4851, 0.7121], ["Ta", 0.3624, 0.5105, 0.6716], ["O", 0.7104, 0.623, 0.912], ["O", 0.9352, 0.9596, 0.9586], ["O", 0.1976, 0.9305, 0.838]]}, "structure_after_r2scan": {"lattice_angstrom": [[9.567, 5.524, 0.0], [-9.567, 5.524, 0.0], [0.0, 0.0, 46.389]], "sites_fractional": [["Ga", 0.9951, 0.4976, 0.6042], ["Ga", 0.1668, 0.8311, 0.6036], ["Ga", 0.0006, 0.9953, 0.6049], ["Ga", 0.1672, 0.3342, 0.6083], ["Ga", 0.3337, 0.6628, 0.6037], ["Ga", 0.3346, 0.1621, 0.6053], ["Ga", 0.4969, 0.4963, 0.6041], ["Ga", 0.6698, 0.8326, 0.6042], ["Ga", 0.4994, 0.9955, 0.6018], ["Ga", 0.6646, 0.3252, 0.6051], ["Ga", 0.8314, 0.6661, 0.6039], ["Ga", 0.8385, 0.1647, 0.6051], ["N", 0.1662, 0.6633, 0.5912], ["N", 0.3323, 0.9963, 0.5898], ["N", 0.1682, 0.1674, 0.5928], ["N", 0.3295, 0.4948, 0.5906], ["N", 0.5019, 0.8288, 0.5901], ["N", 0.4998, 0.3293, 0.5916], ["N", 0.6645, 0.6639, 0.591], ["N", 0.8356, 0.9975, 0.5907], ["N", 0.6704, 0.1621, 0.5906], ["N", 0.8265, 0.496, 0.5907], ["N", 0.9999, 0.83, 0.5898], ["N", 0.0029, 0.3348, 0.5917], ["Ga", 0.1666, 0.6663, 0.549], ["Ga", 0.3327, 0.9997, 0.5483], ["Ga", 0.167, 0.1677, 0.55], ["Ga", 0.3318, 0.4985, 0.549], ["Ga", 0.5005, 0.8324, 0.5484], ["Ga", 0.5001, 0.3327, 0.5493], ["Ga", 0.6664, 0.6664, 0.5489], ["Ga", 0.8338, 0.9999, 0.5489], ["Ga", 0.668, 0.1666, 0.5488], ["Ga", 0.832, 0.4995, 0.5489], ["Ga", 1.0, 0.8333, 0.5485], ["Ga", 0.0013, 0.3338, 0.5495], ["N", 0.0, 0.5, 0.5351], ["N", 0.1667, 0.8333, 0.5351], ["N", 0.0, 0.0, 0.5351], ["N", 0.1667, 0.3333, 0.5351], ["N", 0.3333, 0.6667, 0.5351], ["N", 0.3333, 0.1667, 0.5351], ["N", 0.5, 0.5, 0.5351], ["N", 0.6667, 0.8333, 0.5351], ["N", 0.5, 0.0, 0.5351], ["N", 0.6667, 0.3333, 0.5351], ["N", 0.8333, 0.6667, 0.5351], ["N", 0.8333, 0.1667, 0.5351], ["Ga", 0.0, 0.5, 0.4929], ["Ga", 0.1667, 0.8333, 0.4929], ["Ga", 0.0, 0.0, 0.4929], ["Ga", 0.1667, 0.3333, 0.4929], ["Ga", 0.3333, 0.6667, 0.4929], ["Ga", 0.3333, 0.1667, 0.4929], ["Ga", 0.5, 0.5, 0.4929], ["Ga", 0.6667, 0.8333, 0.4929], ["Ga", 0.5, 0.0, 0.4929], ["Ga", 0.6667, 0.3333, 0.4929], ["Ga", 0.8333, 0.6667, 0.4929], ["Ga", 0.8333, 0.1667, 0.4929], ["N", 0.1667, 0.6667, 0.4791], ["N", 0.3333, 1.0, 0.4791], ["N", 0.1667, 0.1667, 0.4791], ["N", 0.3333, 0.5, 0.4791], ["N", 0.5, 0.8333, 0.4791], ["N", 0.5, 0.3333, 0.4791], ["N", 0.6667, 0.6667, 0.4791], ["N", 0.8333, 1.0, 0.4791], ["N", 0.6667, 0.1667, 0.4791], ["N", 0.8333, 0.5, 0.4791], ["N", 0.0, 0.8333, 0.4791], ["N", 1.0, 0.3333, 0.4791], ["Ga", 0.1667, 0.6667, 0.4369], ["Ga", 0.3333, 1.0, 0.4369], ["Ga", 0.1667, 0.1667, 0.4369], ["Ga", 0.3333, 0.5, 0.4369], ["Ga", 0.5, 0.8333, 0.4369], ["Ga", 0.5, 0.3333, 0.4369], ["Ga", 0.6667, 0.6667, 0.4369], ["Ga", 0.8333, 1.0, 0.4369], ["Ga", 0.6667, 0.1667, 0.4369], ["Ga", 0.8333, 0.5, 0.4369], ["Ga", 0.0, 0.8333, 0.4369], ["Ga", 1.0, 0.3333, 0.4369], ["N", 0.0, 0.5, 0.4231], ["N", 0.1667, 0.8333, 0.4231], ["N", 0.0, 0.0, 0.4231], ["N", 0.1667, 0.3333, 0.4231], ["N", 0.3333, 0.6667, 0.4231], ["N", 0.3333, 0.1667, 0.4231], ["N", 0.5, 0.5, 0.4231], ["N", 0.6667, 0.8333, 0.4231], ["N", 0.5, 0.0, 0.4231], ["N", 0.6667, 0.3333, 0.4231], ["N", 0.8333, 0.6667, 0.4231], ["N", 0.8333, 0.1667, 0.4231], ["Ga", 0.0, 0.5, 0.3809], ["Ga", 0.1667, 0.8333, 0.3809], ["Ga", 0.0, 0.0, 0.3809], ["Ga", 0.1667, 0.3333, 0.3809], ["Ga", 0.3333, 0.6667, 0.3809], ["Ga", 0.3333, 0.1667, 0.3809], ["Ga", 0.5, 0.5, 0.3809], ["Ga", 0.6667, 0.8333, 0.3809], ["Ga", 0.5, 0.0, 0.3809], ["Ga", 0.6667, 0.3333, 0.3809], ["Ga", 0.8333, 0.6667, 0.3809], ["Ga", 0.8333, 0.1667, 0.3809], ["N", 0.1667, 0.6667, 0.3671], ["N", 0.3333, 1.0, 0.3671], ["N", 0.1667, 0.1667, 0.3671], ["N", 0.3333, 0.5, 0.3671], ["N", 0.5, 0.8333, 0.3671], ["N", 0.5, 0.3333, 0.3671], ["N", 0.6667, 0.6667, 0.3671], ["N", 0.8333, 1.0, 0.3671], ["N", 0.6667, 0.1667, 0.3671], ["N", 0.8333, 0.5, 0.3671], ["N", 0.0, 0.8333, 0.3671], ["N", 1.0, 0.3333, 0.3671], ["H", 0.3333, 1.0, 0.3451], ["H", 0.1667, 0.1667, 0.3451], ["H", 0.3333, 0.5, 0.3451], ["H", 0.5, 0.8333, 0.3451], ["H", 0.6667, 0.6667, 0.3451], ["H", 0.6667, 0.1667, 0.3451], ["H", 0.8333, 0.5, 0.3451], ["H", 0.0, 0.8333, 0.3451], ["H", 1.0, 0.3333, 0.3451], ["Ga", 0.9992, 0.5004, 0.0009], ["Ga", 0.168, 0.8372, 0.9995], ["Ga", 0.9928, 0.9962, 0.9981], ["Ga", 0.1688, 0.3399, 0.999], ["Ga", 0.3381, 0.6699, 0.9994], ["Ga", 0.3325, 0.1654, 0.9999], ["Ga", 0.4997, 0.5038, 0.0011], ["Ga", 0.6673, 0.8409, 0.0006], ["Ga", 0.4986, 0.0017, 0.0014], ["Ga", 0.6659, 0.3367, 0.001], ["Ga", 0.8339, 0.6673, 0.0025], ["Ga", 0.8367, 0.1709, 0.0017], ["N", 0.1687, 0.6693, 0.0123], ["N", 0.3324, 0.0023, 0.0148], ["N", 0.1634, 0.1663, 0.0111], ["N", 0.3344, 0.5037, 0.0147], ["N", 0.4998, 0.836, 0.0148], ["N", 0.4977, 0.3339, 0.0141], ["N", 0.6676, 0.6718, 0.0135], ["N", 0.835, 0.0031, 0.0149], ["N", 0.6674, 0.1702, 0.0134], ["N", 0.8324, 0.5003, 0.0153], ["N", 0.0011, 0.8361, 0.0137], ["N", 0.0036, 0.3376, 0.0145], ["Ga", 0.1675, 0.6674, 0.0553], ["Ga", 0.3331, 0.0003, 0.0563], ["Ga", 0.1657, 0.1665, 0.0548], ["Ga", 0.3332, 0.5006, 0.0561], ["Ga", 0.4998, 0.8333, 0.0562], ["Ga", 0.4995, 0.3332, 0.056], ["Ga", 0.6665, 0.6676, 0.0559], ["Ga", 0.8339, 0.0001, 0.0562], ["Ga", 0.6667, 0.1671, 0.0559], ["Ga", 0.8332, 0.4997, 0.0567], ["Ga", 0.0008, 0.8346, 0.0558], ["Ga", 0.0011, 0.3341, 0.0561], ["N", 0.0, 0.5, 0.0698], ["N", 0.1667, 0.8333, 0.0698], ["N", 0.0, 0.0, 0.0698], ["N", 0.1667, 0.3333, 0.0698], ["N", 0.3333, 0.6667, 0.0698], ["N", 0.3333, 0.1667, 0.0698], ["N", 0.5, 0.5, 0.0698], ["N", 0.6667, 0.8333, 0.0698], ["N", 0.5, 0.0, 0.0698], ["N", 0.6667, 0.3333, 0.0698], ["N", 0.8333, 0.6667, 0.0698], ["N", 0.8333, 0.1667, 0.0698], ["Ga", 0.0, 0.5, 0.112], ["Ga", 0.1667, 0.8333, 0.112], ["Ga", 0.0, 0.0, 0.112], ["Ga", 0.1667, 0.3333, 0.112], ["Ga", 0.3333, 0.6667, 0.112], ["Ga", 0.3333, 0.1667, 0.112], ["Ga", 0.5, 0.5, 0.112], ["Ga", 0.6667, 0.8333, 0.112], ["Ga", 0.5, 0.0, 0.112], ["Ga", 0.6667, 0.3333, 0.112], ["Ga", 0.8333, 0.6667, 0.112], ["Ga", 0.8333, 0.1667, 0.112], ["N", 0.1667, 0.6667, 0.1258], ["N", 0.3333, 1.0, 0.1258], ["N", 0.1667, 0.1667, 0.1258], ["N", 0.3333, 0.5, 0.1258], ["N", 0.5, 0.8333, 0.1258], ["N", 0.5, 0.3333, 0.1258], ["N", 0.6667, 0.6667, 0.1258], ["N", 0.8333, 1.0, 0.1258], ["N", 0.6667, 0.1667, 0.1258], ["N", 0.8333, 0.5, 0.1258], ["N", 0.0, 0.8333, 0.1258], ["N", 1.0, 0.3333, 0.1258], ["Ga", 0.1667, 0.6667, 0.168], ["Ga", 0.3333, 1.0, 0.168], ["Ga", 0.1667, 0.1667, 0.168], ["Ga", 0.3333, 0.5, 0.168], ["Ga", 0.5, 0.8333, 0.168], ["Ga", 0.5, 0.3333, 0.168], ["Ga", 0.6667, 0.6667, 0.168], ["Ga", 0.8333, 1.0, 0.168], ["Ga", 0.6667, 0.1667, 0.168], ["Ga", 0.8333, 0.5, 0.168], ["Ga", 0.0, 0.8333, 0.168], ["Ga", 1.0, 0.3333, 0.168], ["N", 0.0, 0.5, 0.1818], ["N", 0.1667, 0.8333, 0.1818], ["N", 0.0, 0.0, 0.1818], ["N", 0.1667, 0.3333, 0.1818], ["N", 0.3333, 0.6667, 0.1818], ["N", 0.3333, 0.1667, 0.1818], ["N", 0.5, 0.5, 0.1818], ["N", 0.6667, 0.8333, 0.1818], ["N", 0.5, 0.0, 0.1818], ["N", 0.6667, 0.3333, 0.1818], ["N", 0.8333, 0.6667, 0.1818], ["N", 0.8333, 0.1667, 0.1818], ["Ga", 0.0, 0.5, 0.2239], ["Ga", 0.1667, 0.8333, 0.2239], ["Ga", 0.0, 0.0, 0.2239], ["Ga", 0.1667, 0.3333, 0.2239], ["Ga", 0.3333, 0.6667, 0.2239], ["Ga", 0.3333, 0.1667, 0.2239], ["Ga", 0.5, 0.5, 0.2239], ["Ga", 0.6667, 0.8333, 0.2239], ["Ga", 0.5, 0.0, 0.2239], ["Ga", 0.6667, 0.3333, 0.2239], ["Ga", 0.8333, 0.6667, 0.2239], ["Ga", 0.8333, 0.1667, 0.2239], ["N", 0.1667, 0.6667, 0.2377], ["N", 0.3333, 1.0, 0.2377], ["N", 0.1667, 0.1667, 0.2377], ["N", 0.3333, 0.5, 0.2377], ["N", 0.5, 0.8333, 0.2377], ["N", 0.5, 0.3333, 0.2377], ["N", 0.6667, 0.6667, 0.2377], ["N", 0.8333, 1.0, 0.2377], ["N", 0.6667, 0.1667, 0.2377], ["N", 0.8333, 0.5, 0.2377], ["N", 0.0, 0.8333, 0.2377], ["N", 1.0, 0.3333, 0.2377], ["H", 0.3333, 1.0, 0.2597], ["H", 0.1667, 0.1667, 0.2597], ["H", 0.3333, 0.5, 0.2597], ["H", 0.5, 0.8333, 0.2597], ["H", 0.6667, 0.6667, 0.2597], ["H", 0.6667, 0.1667, 0.2597], ["H", 0.8333, 0.5, 0.2597], ["H", 0.0, 0.8333, 0.2597], ["H", 1.0, 0.3333, 0.2597], ["Ti", 0.8299, 0.8397, 0.671], ["O", 0.3579, 0.6648, 0.6433], ["O", 0.6624, 0.3643, 0.9607], ["O", 0.1437, 0.8177, 0.6435], ["Ti", 0.4671, 0.6673, 0.7653], ["O", 0.2597, 0.2549, 0.8681], ["O", 0.7953, 0.8706, 0.9108], ["O", 0.8607, 0.172, 0.963], ["O", 0.4726, 0.9841, 0.9624], ["O", 0.0654, 0.8742, 0.7555], ["O", 0.8608, 0.4652, 0.9057], ["Ta", 0.0005, 0.1932, 0.6754], ["O", 0.992, 0.1551, 0.9107], ["O", 0.9546, 0.8765, 0.8105], ["Ti", 0.1824, 0.5749, 0.8731], ["O", 0.8267, 0.2381, 0.7997], ["Ta", 0.6279, 0.523, 0.7192], ["O", 0.4824, 0.9641, 0.6408], ["Ti", 0.9881, 0.6721, 0.6597], ["O", 0.3577, 0.1656, 0.9591], ["O", 0.2186, 0.5301, 0.6945], ["O", 0.0042, 0.9793, 0.644], ["O", 0.3777, 0.6814, 0.96], ["Ta", 0.4291, 0.1954, 0.7633], ["O", 0.5132, 0.2257, 0.7988], ["Ta", 0.5059, 0.861, 0.936], ["O", 0.5806, 0.6176, 0.7476], ["O", 0.6788, 0.8404, 0.6452], ["O", 0.0959, 0.2813, 0.7143], ["O", 0.2275, 0.5313, 0.9085], ["Ti", 0.1307, 0.584, 0.7782], ["O", 0.1541, 0.146, 0.6826], ["Ta", 0.1034, 0.8556, 0.8743], ["O", 0.0564, 0.6835, 0.7946], ["O", 0.6687, 0.0137, 0.9179], ["Ti", 0.7542, 0.3331, 0.6763], ["O", 0.1962, 0.3854, 0.9606], ["O", 0.9563, 0.5127, 0.6424], ["O", 0.9218, 0.697, 0.8617], ["Ti", 0.4236, 0.7714, 0.8199], ["O", 0.4696, 0.4902, 0.6427], ["O", 0.1751, 0.3495, 0.6495], ["O", 0.0119, 0.9847, 0.8648], ["Ti", 0.3947, 0.0661, 0.8235], ["O", 0.0427, 0.4176, 0.7507], ["O", 0.4737, 0.9568, 0.8246], ["Ti", 0.829, 0.1092, 0.7776], ["O", 0.3718, 0.8795, 0.9156], ["O", 0.4972, 0.8228, 0.7453], ["O", 0.8249, 0.6161, 0.7378], ["Ti", 0.4686, 0.0796, 0.6692], ["O", 0.4349, 0.1824, 0.8542], ["Ta", 0.8359, 0.0401, 0.9357], ["O", 0.1776, 0.8695, 0.9605], ["O", 0.3381, 0.1206, 0.644], ["Ti", 0.3241, 0.505, 0.9366], ["O", 0.0082, 0.8359, 0.6905], ["Ti", 0.0989, 0.8662, 0.7954], ["O", 0.8404, 0.6522, 0.9628], ["Ta", 0.8361, 0.4977, 0.8676], ["O", 0.0131, 0.524, 0.8501], ["O", 0.0182, 0.1728, 0.7744], ["O", 0.2835, 0.24, 0.7554], ["O", 0.4511, 0.0575, 0.7451], ["Ti", 0.8702, 0.7849, 0.933], ["O", 0.65, 0.4432, 0.8598], ["Ti", 0.831, 0.4948, 0.9433], ["O", 0.9976, 0.5992, 0.6952], ["O", 0.7338, 0.0852, 0.7439], ["O", 0.4884, 0.491, 0.9616], ["O", 0.2277, 0.0002, 0.9025], ["Ti", 0.5109, 0.8169, 0.6624], ["O", 0.6679, 0.8811, 0.962], ["Ta", 0.0719, 0.1784, 0.8737], ["O", 0.3107, 0.0009, 0.6901], ["O", 0.7127, 0.8092, 0.855], ["O", 0.564, 0.3564, 0.7422], ["O", 0.9215, 0.3234, 0.6894], ["O", 0.6151, 0.1876, 0.6953], ["O", 0.087, 0.3599, 0.8644], ["O", 0.6462, 0.2708, 0.6436], ["Ta", 0.6356, 0.6915, 0.8879], ["O", 0.5148, 0.9367, 0.691], ["Ta", 0.9475, 0.3287, 0.8326], ["O", 0.7682, 0.9624, 0.8019], ["Ta", 0.4623, 0.3371, 0.8769], ["O", 0.8729, 0.0116, 0.6886], ["O", 0.9612, 0.4853, 0.962], ["Ti", 0.5582, 0.9901, 0.7296], ["O", 0.7185, 0.4623, 0.6896], ["O", 0.5341, 0.2851, 0.9089], ["O", 0.5312, 0.7126, 0.8021], ["O", 0.8434, 0.6938, 0.644], ["Ta", 0.1591, 0.3116, 0.7518], ["Ta", 0.0035, 0.7365, 0.7272], ["O", 0.4861, 0.6875, 0.6878], ["O", 0.8885, 0.1733, 0.643], ["Ti", 0.4788, 0.3364, 0.942], ["Ti", 0.8576, 0.9348, 0.8319], ["O", 0.2774, 0.0303, 0.7897], ["O", 0.3112, 0.7181, 0.7888], ["O", 0.2958, 0.4999, 0.7625], ["O", 0.119, 0.6603, 0.7398], ["O", 0.79, 0.3143, 0.8514], ["O", 0.5105, 0.714, 0.9121], ["O", 0.9385, 0.1397, 0.8411], ["O", 0.445, 0.444, 0.6998], ["O", 0.7265, 0.7088, 0.6953], ["O", 0.3761, 0.3788, 0.9161], ["O", 0.4938, 0.53, 0.871], ["Ti", 0.3068, 0.9815, 0.9359], ["Ti", 0.1735, 0.0117, 0.6681], ["O", 0.0869, 0.4474, 0.8055], ["O", 0.9994, 0.7865, 0.9135], ["O", 0.3323, 0.6564, 0.8501], ["O", 0.1689, 0.7312, 0.8812], ["Ti", 0.0625, 0.4818, 0.7124], ["Ta", 0.3613, 0.5054, 0.6718], ["O", 0.7172, 0.6137, 0.9124], ["O", 0.9382, 0.9562, 0.9587], ["O", 0.2003, 0.9189, 0.8377]]}, "definitions": "The barrier for holes is the channel's valence edge less the insulator's, and that for electrons is the insulator's conduction edge less the channel's. By our own rule, the glass's valence edge passes over one filled level for every 20 anions, which in oxides usually puts it 0.2 to 0.7 eV under the highest, and with nitrogen can put it further. Its conduction edge passes over up to as many empty levels that are spread over fewer than ten atoms.", "run_times": ["r²SCAN and HSE06 on the channel's crystal (4 atoms): 11 s on 16 vCPUs (Intel Xeon).", "melt, quench and vibrations of the glass with PET-MAD, 6 runs (96 atoms): 2,387 to 5,076 s each on 4 vCPUs (AMD EPYC).", "r²SCAN relaxation of the glass in the DFT code, 6 runs (96 atoms): 138 to 1,057 s each on 16 vCPUs (AMD EPYC, Intel Xeon).", "levels of the glass in the DFT code, once with HSE06 and twice with dielectric-dependent PBE0, 6 runs (96 atoms): 223 to 655 s each on 16 vCPUs (AMD EPYC, Intel Xeon).", "melt and quench of the insulator on the channel with PET-MAD, 10 runs (289 atoms): 790 to 1,932 s each on 16 vCPUs (AMD EPYC, Intel Xeon).", "r²SCAN relaxation of the stack in the DFT code, 10 runs (379 atoms): 419 to 1,369 s each on 16 vCPUs (AMD EPYC, Intel Xeon)."]}